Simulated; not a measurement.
{"formula": "Na2Cu2ZrS4", "space_group": "C2/m", "property": "point defect", "of": {"defect": "Ce on Na's site"}, "method": {"name": "r²SCAN supercell at one k-point, searched from several starting structures in PBEsol, corrected for its size, and set against HSE06's band edges", "program": "VASP 6.6.1, with our DFT code for the band edges and the permittivity, and pydefect 0.10.1 for the correction", "known_error": "Levels of a 4f shell weren't checked against measurement, but in r²SCAN Eu's lay 1.1 and 2.9 eV nearer the valence band, in two crystals, than an empirical model of spectra puts them; formation energies were 0.5 eV off for Schottky and Frenkel pairs, nearly all in halides, and a like calculation of neutral oxygen vacancies was 0.8 eV off."}, "notes": ["Each charge's spin was chosen at a k-point that splits degenerate levels, and in PBEsol unless another came close there, so a higher one may be the true one. Only the nearest neighbours are listed, so longer bonds may be left out.", "The remaining notes are on the crystal's structure and ground state.", "r²SCAN puts Cu's and Ag's filled d levels too high, so such a compound's gap is typically 0.6 to 1.1 eV too narrow, and can close."], "caution": "Some of these results are doubtful; see the notes after them.", "values": {"stable_charges": null, "transition_levels": null, "formation_energy_with_fermi_level_at_valence_band_top_eV": null, "formation_energy_with_fermi_level_in_mid_gap_eV": null}, "structure": {"cell": {"a": 13.676, "b": 3.728, "c": 7.068, "beta": 112.45}, "sites": [["Na", "4i", 0.138, 0, 0.5591], ["Cu", "4i", 0.32, 0, 0.0116], ["Zr", "2a", 0, 0, 0], ["S", "4i", 0.2045, 0, 0.2008], ["S", "4i", 0.4891, 0, 0.2469]], "relaxed_in": "r²SCAN", "starting_structure": "a calculated one from the Materials Project"}, "ground_state": {"method": "r²SCAN", "program": "our DFT code", "energy_above_hull_meV_per_atom": 1, "magnetic_order": "none"}, "notes_on_the_results": {"notes": ["Charges from +3 to +1 were calculated, in a supercell of 54 atoms whose images lie 9.5 Å apart. There, at one mean-value k-point, away from Γ, VASP relaxed eleven defect structures with PBEsol, and then, with r²SCAN, the best at each charge that the defect held. A relaxation stops, often at its first step in the second functional, once it is predicted to gain under 4 meV more in the first or 8 meV in the second, and that gain is counted. One that runs out of steps may have up to 50 meV left. The size correction (after Kumagai and Oba) uses a static permittivity of 12 to 33 by axis, from our DFT code's perturbation theory with r²SCAN. That functional gives this crystal a direct gap of only 0.11 eV, so the permittivity is a rough one, from a coarse k-mesh that avoids the points of high symmetry.", "The band edges are HSE06's, by our DFT code, 0.7 eV apart. Aligned by the mean electrostatic potential, HSE06's valence-band top lies 0.56 eV below r²SCAN's, and its conduction-band bottom 0.06 eV above r²SCAN's, whose gap is 0.11 eV with the supercell's settings. Unless it is said below, a deep level stays put while those edges move, so its depth changes by that edge's shift.", "The defect's levels aren't settled, since at a charge of +2 and +1 a run didn't finish or didn't settle.", "The study goes on without counting those runs of the defect, so none of the numbers below is settled. As the Fermi level rises through the gap, the defect's charge goes from +2 to +1, then 0. (+2/+1) lies 0.51 eV above the valence-band top and 0.23 eV below the conduction-band bottom. (+1/0) isn't settled: at a charge of 0, a further electron may well be held like the one before it, but this method can't show by how much. It isn't known whether the defect can turn negative.", "At a charge of +2, with one unpaired electron and 95% of the atoms' spin on one Ce, it has 7 S at 2.84 to 3.03 Å and 3 Cu at 3.17 to 3.33 Å, where Na had 7 S at 2.86 to 3.19 Å and 3 Cu at 3.22 to 3.42 Å. At a charge of +1, with two unpaired electrons and 60% of the atoms' spin on one Ce, it has 7 S at 2.88 to 3.03 Å and 3 Cu at 3.21 to 3.35 Å, where Na had 7 S at 2.86 to 3.19 Å and 3 Cu at 3.22 to 3.42 Å.", "Formation energy, not settled: 0.79 eV with the Fermi level in mid-gap (0.05 eV at the valence-band top and 1.28 eV or less at the conduction-band bottom), under the conditions of growth that favour the defect most, with chemical potentials, counted from the elements at 0 K, of −5.12 eV for Ce and −1.83 eV for Na, in equilibrium with elemental Cu, solid NaCu₅S₃ from our own calculations, solid Na₂ZrS₃ from the Materials Project, solid NaCuZrS₃ from the Materials Project and solid CeCuS₂ from Alexandria.", "At a charge of +1 the defect can capture a hole from the valence-band top, which frees 0.51 eV. Its luminescence isn't settled, since its levels aren't, so these numbers are only for information. The atoms then move, by 0.9 amu^½ Å in mass-weighted distance, and give 0.19 eV to phonons, so the emission peaks at 0.31 eV. Of that relaxation, 0.17 eV is the correction for the cell's size, mostly for the ions' polarisation beyond it. The motion and its forces are only those within the cell. They relax too little within the cell for the phonons' energy to be told from noise, but by a classical estimate the band is 0.23 eV wide at half its height at 300 K. As it came, that energy is 32 meV, for a Huang–Rhys factor of 6.1, which is only for information. The two states' parabolas cross 0.13 eV up, which is the classical barrier to capture without light. Any error in HSE06's gap passes into these energies.", "At a charge of +2 and +1 at least one starting structure didn't settle, or rearranged the whole cell, and is left out. Where Ce has a partly filled d or f shell, its levels are less sure, since r²SCAN misplaces such a shell. Spin–orbit coupling is left out, though it is strong in the f shell of Ce."]}, "run_times": {"this_property": ["Our DFT code, r²SCAN single point (9 atoms, 60 k-points): 8 s on 4 vCPUs (Intel Xeon).", "Our DFT code, HSE06 single point with band energies, 2 runs (9 atoms, 108 k-points): 36 s (bands at 1 k-point) and 93 s (bands at 5 k-points) on 16 vCPUs.", "Our DFT code, HSE06 single point (9 atoms, 108 k-points): 43 s on 16 vCPUs (Intel Xeon).", "Our DFT code, r²SCAN single point with band energies (9 atoms, 108 k-points, bands at 4 k-points): 11 s on 4 vCPUs (Intel Xeon).", "Our DFT code, r²SCAN DFPT permittivity and Born charges with their ground state (9 atoms, 60 k-points): 48 s on 16 vCPUs (AMD EPYC).", "Our DFT code, r²SCAN DFPT Γ-point phonons with their ground state (9 atoms, 60 k-points): 7.0 min on 16 vCPUs (Intel Xeon).", "pydefect, finite-size charge corrections, 14 runs: 2 to 5 s each on 4 vCPUs, summing to 38 s.", "Its runs, timed or not, include those on the perfect crystal, and any on an element, but not those behind its hull of competing phases."]}}